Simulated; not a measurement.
{"formula": "BaYS2F", "space_group": "P4/mmm", "property": "spin–orbit splittings at the band edges", "method": {"name": "r²SCAN with spin–orbit coupling", "program": "dft", "known_error": "In our tests on 11 semiconductors with no atom heavier than tellurium, r²SCAN's split-off energies were typically 5% under the measured ones (in Carrier and Wei, arXiv:cond-mat/0403409), while its gaps are usually too narrow, and its spin splittings have had only one test against measurement (Sakano et al., arXiv:1205.3005)."}, "notes": ["The bands, and so the gap, were made self-consistent with spin–orbit coupling, with no atom moved.", "The crystal has an inversion, which with time reversal keeps every level twofold, so no band's spins are split.", "The remaining notes are on the crystal's structure and ground state.", "The gap in r²SCAN+rVV10 is typically 20 to 30% too narrow, by our tests."], "structure": {"cell": {"a": 5.328, "c": 4.324}, "sites": [["Ba", "1a", 0, 0, 0], ["Y", "1d", 0.5, 0.5, 0.5], ["S", "2e", 0, 0.5, 0.5], ["F", "1c", 0.5, 0.5, 0]], "relaxed_in": "r²SCAN+rVV10", "starting_structure": "a calculated one from the Alexandria database"}, "values": {"r²SCAN_gap_without_the_coupling_eV": 2.33, "r²SCAN_gap_with_the_coupling_eV": 2.33, "valence_top_at": "A", "conduction_bottom_at": "Γ", "valence_spin_splitting_meV": 0, "valence_spin_splitting_coefficient_α_eV_Å": 0, "conduction_spin_splitting_meV": 0, "conduction_spin_splitting_coefficient_α_eV_Å": 0}, "ground_state": {"method": "r²SCAN+rVV10", "program": "dft", "energy_above_hull_meV_per_atom": 48, "magnetic_order": "none"}, "notes_on_the_results": {"notes": ["Without the coupling, neither edge is a threefold level that lies clear of the other bands, so no split-off energy is given."]}, "run_times": {"this_property": ["r²SCAN single point, 2 runs (5 atoms): 7 s (72 k-points) and 10 s (300 k-points) on 4 vCPUs (AMD EPYC).", "r²SCAN single point with band energies, 2 runs (5 atoms, 72 k-points): 7 s (bands at 6 k-points) and 8 s (bands at 59 k-points) on 4 vCPUs (AMD EPYC).", "r²SCAN+SOC single point with band energies (5 atoms, 72 k-points, with a search for the band edges over many further k-points): 5 s on 16 vCPUs (AMD EPYC).", "Together these used 3.5 vCPU-minutes."]}}